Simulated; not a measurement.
{"formula": "BiNbO4", "space_group": "I4_1/a", "property": "large polarons", "method": {"name": "r²SCAN, by Fröhlich's model and Feynman's solution of it, from the band masses, the Born charges and the vibrations at Γ", "program": "dft", "known_error": "In our tests on six simple semiconductors and halides, the electrons' coupling lay within 20% of the value that follows from measurements in five (listed by Devreese, arXiv:cond-mat/0004497) and was half of it in CuCl (whose measured phonon we took from memory), and holes, edges of d or f bands and compounds of Pb, Bi or Po weren't tested."}, "notes": ["Spin–orbit coupling is left out. Where an edge is made of the levels of Bi, other than s levels, it can change that carrier's mass severalfold, and the other values change with the mass.", "Masses are in electron masses, at the polar phonons' energy from each band edge, and α is the Fröhlich coupling. The model leaves out short-range forces, which can trap a carrier whatever its α.", "Here k is in the reciprocal vectors of the cell that is given.", "The remaining notes are on the crystal's structure and ground state.", "With spin–orbit coupling a gap in r²SCAN is usually too narrow, so it needn't be nearer the real one than the gap without."], "caution": "The crystal's structure or ground state is in some doubt; see the notes after the results.", "structure": {"origin_choice": 2, "cell": {"a": 5.322, "c": 11.342}, "sites": [["Bi", "4a", 0, 0.25, 0.125], ["Nb", "4b", 0, 0.25, 0.625], ["O", "16f", 0.1703, 0.0058, 0.7129]], "relaxed_in": "r²SCAN", "starting_structure": "a calculated one from the Open Quantum Materials Database"}, "values": {"electron_frohlich_coupling": 3.08, "electron_polaron_binding_meV": 178, "electron_polaron_mass_m_e": 3.0, "hole_frohlich_coupling": 3.14, "hole_polaron_binding_meV": 182, "hole_polaron_mass_m_e": 3.5, "mean_longitudinal_polar_phonon_meV": 56}, "ground_state": {"method": "r²SCAN", "program": "dft", "energy_above_hull_meV_per_atom": 25, "magnetic_order": "none"}, "notes_on_the_results": {"notes": ["ε∞ is 5.83 and ε₀ is 46.1, and 1/ε∞ − 1/ε₀, as a mean over directions, is 0.150. The longitudinal polar modes that screen most lie between 26 and 99 meV. One mean stands for them only roughly.", "Electrons, at a point near k = (0.52, 0.1, 0): the conductivity mass is 1.2, and α uses ⟨√m⟩² = 1.5. Summed over the polar modes, α is 3.08, and with a mean phonon of 55 meV the length √(ħ/2mω) is 6.8 Å. The polaron is bound by 178 meV, and its mass is 3.0. With the band's anisotropy, the coupling adds to the polaron's mass, to first order, as α = 4.25 would in a round band. By direction and band, the masses run from about 0.48 to 8.3 or more, so one mass stands for them only roughly. The band is no ellipsoid, and by a rough estimate its warping could change the polaron's mass by a tenth to a fifth.", "Holes, at a point near k = (0.43, 0.4, 0.05): the conductivity mass is 1.6, and α uses ⟨√m⟩² = 1.6. Summed over the polar modes, α is 3.14, and with a mean phonon of 56 meV the length √(ħ/2mω) is 6.6 Å. The polaron is bound by 182 meV, and its mass is 3.5. With the band's anisotropy, the coupling adds to the polaron's mass, to first order, as α = 3.71 would in a round band. By direction and band, the masses run from about 0.78 to 5.6 or more, so one mass stands for them only roughly. The band is no ellipsoid, and by a rough estimate its warping could change the polaron's mass by a tenth to a fifth.", "Each band within 0.12 eV of an edge is calculated out to 0.4 Å⁻¹ from it, and interpolated smoothly between the calculated directions. The conductivity mass is from the carriers' mean squared speed in those bands, by Boltzmann's weights. Their kT is set to two fifths of the phonons' energy, so that a parabolic band's current would be carried at that energy.", "For the coupling and the range of masses, a band is taken as a parabola in each direction, which understates α and the polaron's mass where it flattens further out. Where it doesn't reach the phonons' energy, the parabola is fitted where it comes nearest to that, and is rough. In the coupling, a split-off band counts by its Boltzmann factor at 300 K, or is left out if it's over 0.04 eV away and flat in some direction. A polaron's mass is the conductivity mass times the factor that Feynman's whole solution gives for the ellipsoid that best fits its band.", "The remaining notes are on the crystal's structure and ground state.", "The crystal lies 25 meV per atom above another structure of this formula, a measured one (COD 1532718) in space group Pnna.", "Without spin–orbit coupling, a wide gap in r²SCAN of an oxide of Bi is typically within about 10% of the measured edge of absorption."]}, "run_times": {"this_property": ["r²SCAN DFPT Γ-point phonons, permittivity and Born charges with their ground state (12 atoms, 75 k-points, further k-points of its own for the field's response): 23 s on 16 vCPUs (AMD EPYC).", "r²SCAN single point with band energies, 2 runs (12 atoms, 75 k-points): 7 s (bands at 197 k-points) and 10 s (bands at 393 k-points) on 16 vCPUs.", "r²SCAN single point with band energies, 2 runs (12 atoms, 75 k-points, bands at 1 k-point): 5 s each on 4 vCPUs.", "Together these used 11 vCPU-minutes."]}}